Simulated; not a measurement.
{"film": "amorphous In–Ga oxide (In:Ga = 1:2)", "defect": "one N in place of an O", "series": "N atoms in place of O in amorphous In–Ga oxide (In:Ga = 1:2), from site to site", "method": "Plane-wave PAW DFT in our DFT code, at the one k-point (¼, ¼, ¼) and at the film's own fixed lattice. r²SCAN found the structures, with the middle of a smooth cutoff at 330 eV in the searches and then at 540 eV. HSE06, DD-PBE0 and HISS are single points at those structures, at 510 eV. DD-PBE0 has 1/ε∞ = 0.284 of exact exchange, by the film's calculated ε∞, and HISS is a double range-separated hybrid. An even number of electrons was relaxed without spin, and then tested for a lower magnetic state in r²SCAN, but not in the hybrids. \"HSE06, relaxed\" is no single point, but has each structure converged again in HSE06. At each charge DFT relaxed starting structures about the site. Where a first round of those gave a form of the wanted sort, with an even number of electrons, a learned potential proposed more. The lowest form of that sort was taken, which needn't be the lowest in the cell. Where hops were searched, it then settled, step by step, into any lower minimum that it reaches with its charge kept, either over less than 0.2 eV or, if that minimum is no hop away, by a way no higher than its lowest hop. The film wasn't annealed about it. At −1 it's the ion N³⁻ at the chosen O's site, or within 2.5 Å of it. At 0 that N has one hole, and at +1 it's bonded to a neighbouring O, wherever the two then lie. A lone N with two holes, or one that is bonded to several O, wasn't searched. A single hole counts as trapped if two atoms have at least 0.45 of its spin in r²SCAN, by Hirshfeld's moments. r²SCAN tends to spread a hole, and to distort the film too little about it. It may find none where a hybrid would, and the hybrids' single points may bind one too weakly. That, or a missed form, would make the correlation energy U too low. A formation energy has the Fermi level at the same method's conduction edge, counts N from ½N₂ and O from ½O₂ at rest, and has Kumagai and Oba's correction for a charge's images. A level (q/q′) is the Fermi level at which those charges' lowest forms tie. Unless they say otherwise, levels are counted from the same method's conduction edge in the perfect cell, with its atoms at rest, so a positive one is in the band. The valence edge is that cell's highest filled level, and a level under it means that the holes would rather be in the band. Two charges' forms may lie at different places, and what is calculated from both then includes the energy of that move. The edges are from a 2×2×2 mesh through Γ. Electrons that spread over more than a quarter of the atoms are the band's, and give no value. Atoms' charges and spins, lengths and harmonic wavenumbers are r²SCAN's, the last with all but the defect's own atoms held. A free energy adds the ideal gases, those atoms' modes and an O₂'s spin states, less the chosen O's three modes for each O of the film that those atoms include or replace, and no other change in the film's vibrations or edges. To see whether the glass itself had relaxed, each of r²SCAN's forms was undone and relaxed, which can miss a gain. A form one hop away wasn't, and may include one. It's the end of a hop that was recorded, and others may end lower. In, Ga and Zn count as bonded to O, F or N within 2.65, 2.35 and 2.5 Å, and to Cl within 0.35 more. Two anions are bonded within 2.1 Å, or 2.3 with Cl. A metal's count of O leaves out an added O₂. Its bond to O is broken or made if it passes that length by 0.15 Å on both sides. Coordinates are in Å from the middle of the defect's anions, or from the O that has most of a lone hole, as are a form's distances to the chosen site and to other forms. The film's change leaves out any atom that is added or taken out, with its bonds.", "film's_making": "The film is modelled by 8 cubic, periodic and stoichiometric cells of 180 atoms, with no surface and no hydrogen of their own. A learned potential cooled each from a melt, at 10 K/ps from 1,900 to 700 K, at no pressure. r²SCAN relaxed the cells to zero pressure, though a cube keeps a shear stress of about 1 GPa, and aged them: it put a vacancy (neutral, and +2) or a proton at each O, or a hydride beside each metal atom, relaxed, undid that and relaxed again, and kept any form that was over 0.04 eV lower with no O–O or metal–metal bond. A wider search can still find lower ones. A sputtered or ALD film isn't made so, and its structure may differ.", "known_errors": "At 30 sites of ten such defects in three compositions, r²SCAN's search was repeated with up to twice the starts and other random shakes. Of their 55 forms, 51 kept their energy within 0.05 eV. The other four differed by 0.3 to 0.5 eV (20 to 35% of r²SCAN's mean gap), two each way, so a search can miss a lower form. In cells four times as large, relaxed again in r²SCAN at the lower cutoff and with no new search, 55 formation energies moved by 0.13 eV, and 39 levels by 0.12 (root mean squares; both about 9% of that gap). Those of charged added O, of two holes and of two trapped electrons moved by up to 0.5. At the same structures, 16 r²SCAN levels differed in VASP by 0.04 eV, and 47 formation energies by 0.08 (root mean squares; 3 and 6% of that gap). From each method's conduction edge, 27 two-electron levels of added O, and of N, F or Cl in an O's place, lay on average 0.60 eV higher in r²SCAN than in the RPA with G₀W₀'s edge, and 0.42 higher in HSE06 (20 and 14% of G₀W₀'s gap). DD-PBE0's and HISS's differed from the RPA's by 2 and 4% of it (root mean squares).", "lab_check": "No energy or level of this defect in an amorphous film was compared with a measurement, so those and their trends with composition are unchecked. In crystals, the enthalpies of making Zn₃N₂, GaN and InN from their metals' oxides and N₂, with O₂ given off, were compared with measured ones, at 298 K and with r²SCAN's harmonic modes. HSE06's were 8% too low (0.39 eV for each N; a root mean square), which misses our bar of 0.2 eV, DD-PBE0's 8%, r²SCAN's 6% and HISS's 3%. HSE06's changes between metals were off by 22% of the measured changes, within our bar of 50%. In crystalline ZnO, the (0/−1) level's depth under the conduction edge was compared with a measured optical threshold. HSE06's was 45% too shallow (0.95 eV), which misses our bar of 0.3 eV, r²SCAN's 72%, DD-PBE0's 30% and HISS's 27%, though a threshold can overstate a level's depth. There HSE06 puts most of the neutral form's hole on N, as is observed. The level's change between oxides is unchecked. HSE06's gap of amorphous InGaZnO₄ is 21% under measured ones, and DD-PBE0's and HISS's are 8 to 9% over.", "cell": {"atoms": "In24 Ga48 O108", "side_Å": 12.97, "film's_density_g/cm³": 5.82}, "site": "cell 3, site 99 (Ga3), an O that was chosen at random, apart from its cell's others", "that_O_in_the_perfect_film": {"its_metals_(and_how_many_O_each_has)": "Ga at 1.88 Å (4 O), Ga at 1.91 Å (4 O), Ga at 1.95 Å (4 O)", "Bader_charge_e": -1.33, "electron's_potential_energy_over_the_mean_at_O_eV": -0.55, "atoms_within_3.5_Å_of_it_xyz": "O 0.00 0.00 0.00; Ga 1.09 -1.44 -0.50; Ga 0.54 1.83 0.04; Ga -1.82 0.02 0.69; O -2.15 1.69 0.02; O -1.34 -0.23 2.45; O 0.21 -2.14 -1.97; O 2.74 -0.67 -0.85; O 0.09 2.43 1.67; O 2.34 -0.02 2.11; O 0.23 2.78 -1.49; O 2.40 2.07 0.15; In 0.58 0.95 3.02; O -0.63 0.73 -3.13; O -1.45 -2.96 0.19; O 1.53 -2.96 0.45; Ga 3.30 0.43 0.55; In -1.79 2.04 -2.01; O -3.26 -1.03 0.11"}, "cell's_gap_eV": {"r²SCAN": 1.88, "HSE06": 2.96, "DD-PBE0": 3.99, "HISS": 3.95, "HSE06, relaxed": 3.03}, "calculated_static_permittivity_in_the_correction": 12.8, "charges": [{"charge": "+1", "starting_structures": "33, of which 1 shared their charge with a band, or had no bond to hold it", "it_is": "N bonded to an O", "bonds": ["O–N at 1.540 Å"], "its_anions": [{"atom": "O", "its_metals_(and_how_many_O_each_has)": "Ga at 2.13 Å (5 O), In at 2.21 Å (6 O)", "Bader_charge_e": -0.87}, {"atom": "N", "its_metals_(and_how_many_O_each_has)": "Ga at 1.92 Å (3 O), Ga at 1.97 Å (4 O), Ga at 2.09 Å (3 O)", "Bader_charge_e": -0.97}], "from_the_chosen_site_Å": 1.21, "film's_change": {"furthest_move": "O by 1.19 Å", "move_over_0.5_Å": "1 O and 1 Ga", "bonds_broken": "1 Ga–O", "bonds_made": "1 Ga–O"}, "atoms_within_3.5_Å_xyz": "O 0.56 -0.02 0.53; N -0.56 0.02 -0.53; Ga 0.25 -1.48 -1.42; Ga -0.45 1.97 -0.78; Ga 2.31 0.53 -0.57; In -0.11 1.15 2.28; Ga -2.58 0.04 -0.02; O 1.88 -0.70 -1.89; O 1.50 2.21 -0.82; O -0.64 2.64 0.88; O -2.37 -0.05 1.82; O 0.66 -2.99 -0.44; O -2.77 1.70 -0.81", "its_own_atoms'_wavenumbers_cm⁻¹": [750, 693, 545, 409, 327, 277], "formation_energy_eV": {"r²SCAN": 5.28, "HSE06": 5.47, "DD-PBE0": 5.98, "HISS": 6.27, "HSE06, relaxed": 5.48}, "of_which_the_images'_correction_in_r²SCAN_eV": 0.11, "to_add_for_a_free_energy_eV": {"against": "1 bar of N₂ and 0.2 bar of O₂", "100 °C": -0.06}}, {"charge": "0", "starting_structures": "7, of which 1 shared their charge with a band, or had no bond to hold it", "its_anions": [{"atom": "N", "its_metals_(and_how_many_O_each_has)": "Ga at 1.92 Å (3 O), Ga at 1.95 Å (3 O), Ga at 1.98 Å (3 O)", "Bader_charge_e": -1.17, "spin": 0.78}], "atoms_with_at_least_0.1_of_the_hole's_spin": [{"atom": "N", "its_metals_(and_how_many_O_each_has)": "Ga at 1.92 Å (3 O), Ga at 1.95 Å (3 O), Ga at 1.98 Å (3 O)", "Bader_charge_e": -1.17, "spin": 0.78, "is_the_defect's_own_atom": true}], "from_the_chosen_site_Å": 0.03, "film's_change": {"furthest_move": "O by 0.08 Å"}, "atoms_within_3.5_Å_xyz": "N 0.00 0.00 0.00; Ga 1.14 -1.46 -0.49; Ga 0.58 1.86 0.06; Ga -1.85 0.05 0.70; O -1.32 -0.18 2.47; O -2.22 1.72 0.05; O 0.24 -2.15 -1.96; O 0.11 2.48 1.68; O 2.80 -0.69 -0.83; O 2.32 0.00 2.10; O 0.23 2.83 -1.46; O -0.61 0.75 -3.06; O 2.44 2.10 0.16; In 0.61 1.02 3.06; O -1.45 -2.96 0.21; In -1.79 2.08 -1.97; Ga 3.32 0.45 0.54; O 1.56 -2.98 0.47; O -3.28 -1.02 0.14", "formation_energy_eV": {"r²SCAN": 4.29, "HSE06": 4.38, "DD-PBE0": 4.39, "HISS": 4.45, "HSE06, relaxed": 4.38}}, {"charge": "−1", "starting_structures": "22", "it_is": "a nitride ion", "its_anions": [{"atom": "N", "its_metals_(and_how_many_O_each_has)": "Ga at 1.86 Å (3 O), Ga at 1.90 Å (3 O), Ga at 1.90 Å (3 O)", "Bader_charge_e": -1.63}], "from_the_chosen_site_Å": 0.3, "film's_change": {"furthest_move": "O by 0.33 Å"}, "atoms_within_3.5_Å_xyz": "N 0.00 0.00 0.00; Ga 0.99 -1.39 -0.74; Ga 0.55 1.79 -0.28; Ga -1.86 0.04 0.39; In 0.49 0.84 2.49; O -1.64 -0.09 2.30; O -2.29 1.71 -0.25; O 0.18 2.58 1.33; O 2.70 -0.70 -1.14; O 2.42 0.08 1.86; O 0.16 -2.14 -2.25; O 2.43 2.10 -0.21; O 0.19 2.78 -1.80; Ga 3.29 0.43 0.22; O 1.48 -2.98 0.13; O -1.54 -3.02 -0.13; O -3.32 -1.04 -0.17", "its_own_atoms'_wavenumbers_cm⁻¹": [775, 643, 293], "highest_filled_Kohn–Sham_level,_where_it's_over_the_valence_edge_and_lies_at_the_defect,_from_the_conduction_edge_eV": {"r²SCAN": -1.25, "HSE06": -2.14, "DD-PBE0": -3.14, "HISS": -3.01, "HSE06, relaxed": -2.17}, "formation_energy_eV": {"r²SCAN": 3.49, "HSE06": 3.29, "DD-PBE0": 2.88, "HISS": 3.08, "HSE06, relaxed": 3.25}, "of_which_the_images'_correction_in_r²SCAN_eV": 0.11, "to_add_for_a_free_energy_eV": {"against": "1 bar of N₂ and 0.2 bar of O₂", "100 °C": -0.05}}], "between_the_charges'_forms_in_r²SCAN_Å": {"+1 and 0": 1.2, "+1 and −1": 1.0, "0 and −1": 0.3}, "levels_from_the_conduction_edge_eV": {"(+1/−1)": {"r²SCAN": -0.9, "HSE06": -1.09, "DD-PBE0": -1.55, "HISS": -1.6, "HSE06, relaxed": -1.12}, "(+1/0)": {"r²SCAN": -0.99, "HSE06": -1.09, "DD-PBE0": -1.59, "HISS": -1.83, "HSE06, relaxed": -1.11}, "(0/−1)": {"r²SCAN": -0.8, "HSE06": -1.09, "DD-PBE0": -1.5, "HISS": -1.36, "HSE06, relaxed": -1.13}}, "those_levels_over_the_valence_edge_eV": {"(+1/−1)": {"r²SCAN": 0.98, "HSE06": 1.87, "DD-PBE0": 2.45, "HISS": 2.36, "HSE06, relaxed": 1.91}, "(+1/0)": {"r²SCAN": 0.88, "HSE06": 1.87, "DD-PBE0": 2.41, "HISS": 2.12, "HSE06, relaxed": 1.92}, "(0/−1)": {"r²SCAN": 1.08, "HSE06": 1.87, "DD-PBE0": 2.49, "HISS": 2.59, "HSE06, relaxed": 1.9}}, "correlation_energy_U,_the_second_electron's_level_less_the_first's_eV": {"r²SCAN": 0.19, "HSE06": 0.0, "DD-PBE0": 0.09, "HISS": 0.46, "HSE06, relaxed": -0.02}, "stablest_of_these_charges_at_the_conduction_edge,_before_any_hop": {"r²SCAN": "−1", "HSE06": "−1", "DD-PBE0": "−1", "HISS": "−1", "HSE06, relaxed": "−1"}, "those_methods_agree_on_it": true, "formation_energy_of_this_site's_bare_vacancy,_before_any_settling_elsewhere,_by_charge_eV": {"+2": {"r²SCAN": 4.13, "HSE06": 4.32, "DD-PBE0": 5.25, "HISS": 5.44, "HSE06, relaxed": 4.39}, "0": {"r²SCAN": 4.31, "HSE06": 4.2, "DD-PBE0": 4.3, "HISS": 4.78, "HSE06, relaxed": 4.17}}, "energy_of_filling_it_from_½N₂,_with_electrons_at_the_conduction_edge_eV": {"from charge 0 to −1": {"r²SCAN": -0.82, "HSE06": -0.91, "DD-PBE0": -1.42, "HISS": -1.7, "HSE06, relaxed": -0.92}, "from charge +2 to −1": {"r²SCAN": -0.63, "HSE06": -1.04, "DD-PBE0": -2.37, "HISS": -2.36, "HSE06, relaxed": -1.14}}, "note_on_the_runs": "A run of rough relaxations has up to four, with the time of all and the steps of the longest.", "run_times": ["rough r²SCAN relaxations of a search, in our DFT code, 31 runs (180 atoms): 96 to 3,033 s each on 4 vCPUs (AMD EPYC, Intel Xeon).", "relaxations with a learned potential, and not DFT, 2 runs (180 atoms): 6 to 7 s each on one shared H100.", "r²SCAN relaxation and single point, in our DFT code, 4 runs (180 atoms): 154 to 592 s each on 8 vCPUs (AMD EPYC, Intel Xeon).", "single points in HSE06, DD-PBE0, HISS, with the search for lower states, in our DFT code, 3 runs (180 atoms): 40 to 90 s each on one H100.", "HSE06 relaxation and single point, in our DFT code, 3 runs (180 atoms): 25 to 46 s each on one H100.", "r²SCAN force constants by finite differences, in our DFT code, 3 runs (180 atoms): 505 to 857 s each on 8 vCPUs (AMD EPYC, Intel Xeon).", "the molecule N₂ in each method, with its modes, in our DFT code (2 atoms): 132 s on 8 vCPUs (AMD EPYC).", "the molecule O₂ in each method, in our DFT code (2 atoms): 44 s on one H200.", "rough r²SCAN relaxations of a search, in our DFT code (180 atoms): 57 s on 8 vCPUs (AMD EPYC).", "single points in HSE06, DD-PBE0, HISS, with the search for lower states, in our DFT code (180 atoms): 37 s on one H200.", "HSE06 relaxation and single point, in our DFT code (180 atoms): 19 s on one H200.", "single points in r²SCAN, HSE06, DD-PBE0, HISS, with the search for lower states, in our DFT code (180 atoms): 122 s on one H200.", "single points in HSE06, with the search for lower states, in our DFT code (180 atoms): 35 s on one H200."]}